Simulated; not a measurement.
{"formula": "Ra2AmF8", "space_group": "C2/m", "property": "relaxed structure and formation energy", "method": {"name": "r²SCAN", "program": "dft", "known_error": "On compounds of Pa to Cm in our tests, with or without rVV10, it missed over 50 measured formation enthalpies by 0.07 to 0.08 eV per atom and 147 volumes by 2.2% on average."}, "notes": ["DFT took every step of the relaxation. No distortion of lower symmetry was looked for, except any that an order of spins or orbitals brings, so the crystal may be unstable against one.", "The values with spin–orbit coupling rest on a further run, with no atom moved and the spins started along c. All the others leave it out. With Pa to Cm we haven't tested the coupling's effect on the formation energy against measurement, and it can differ much between functionals and between programs.", "The hull is built from a list of measured and predicted phases of these elements, in the same method. Most of those were relaxed by a learned potential and then loosely by DFT, which in a few left the potential's cell as it was.", "In our tests the cohesive energies of Th to Cm missed by up to 1 eV per atom.", "The density takes Am's mass number as 243.", "A label such as F1 counts that element's sites, in the structure's order.", "The formation energy is relative to bcc Ra, distorted double hcp Am (antiferromagnetic in r²SCAN, unlike the real metal) and F₂ molecules.", "Our list of phases has no other structure of this formula, so none was compared.", "Nearly all the compounds of Am and Ra from which the hull is built are copies of like elements' compounds, so a missing competing phase is likelier than usual.", "A partly filled 5f shell has several states in r²SCAN, and a calculation can end in one that is up to 0.1 eV per atom above the lowest, with another gap and another ranking of the magnetic orders. In our tests against measurement, r²SCAN bound trivalent americium too weakly, by about 0.8 eV for each Am atom, and tetravalent by 0.4. So it can make americium divalent where it really isn't.", "The moments on americium are the spins alone, without the orbital moment, which opposes the spin and is usually as large or larger. The real moments on americium, and their order, may be quite different, or they may vanish.", "Radium and americium have no stable isotopes, so this crystal is radioactive.", "With spin–orbit coupling a gap in r²SCAN is usually too narrow, so it needn't be nearer the real one than the gap without.", "r²SCAN can choose the wrong magnetic order, or give one to a crystal that really has none."], "caution": "Some of these results are doubtful; see the notes after them.", "structure": {"cell": {"a": 15.812, "b": 4.321, "c": 5.686, "beta": 110.17}, "sites": [["Ra", "4i", 0.3293, 0, 0.324], ["Am", "2a", 0, 0, 0], ["F", "4i", 0.0951, 0, 0.3723], ["F", "4i", 0.1208, 0, 0.9114], ["F", "4i", 0.2797, 0, 0.756], ["F", "4i", 0.4928, 0, 0.2068]], "relaxed_in": "r²SCAN", "before_relaxation": {"source": "a guess, made by putting other elements into another crystal's structure, with its cell estimated from like compounds, by learned potentials and a fit to DFT's volumes", "space_group": "C2/m", "cell": {"a": 15.515, "b": 4.4, "c": 5.579, "beta": 109.79}, "sites": [["Ra", "4i", 0.3261, 0, 0.3183], ["Am", "2a", 0, 0, 0], ["F", "4i", 0.0944, 0, 0.3826], ["F", "4i", 0.1259, 0, 0.9219], ["F", "4i", 0.277, 0, 0.7444], ["F", "4i", 0.4867, 0, 0.2074]]}}, "values": {"formation_energy_eV_per_atom": -3.884, "energy_above_hull_meV_per_atom": 0, "cohesive_energy_eV_per_atom": 5.0, "band_gap_eV": 1.27, "gap_is_direct": false, "least_direct_gap_eV": 1.31, "density_g_per_cm3": 7.72, "volume_Å3_per_atom": 16.57, "magnetic_order": "ferromagnetic", "kind_of_order_is_decided_in_this_method": false, "net_moment_μB_per_formula_unit": 5.0, "formation_energy_with_spin_orbit_eV_per_atom": -3.918, "band_gap_with_spin_orbit_eV": 1.09, "dimensions_of_bonding": 3, "is_polar": false, "nearest_neighbours_Å": {"Am–F": 2.13, "F–F": 2.44, "Ra–F": 2.7}, "neighbours": {"Ra": "11 F at 2.70 to 3.32 Å [1 more F at 3.81 Å]", "Am": "8 F (2 at 2.13, 2 at 2.14 and 4 at 2.48 Å) [distorted AmF₈ cube]", "F1": "1 Am at 2.13 Å and 2 Ra at 2.77 Å", "F2": "1 Am at 2.14 Å and 3 Ra (2 at 2.79 and 1 at 3.32 Å)", "F3": "4 Ra (2 at 2.70, 1 at 2.82 and 1 at 3.05 Å)", "F4": "1 F at 2.44 Å, 2 Am at 2.48 Å and 2 Ra at 2.88 and 3.14 Å"}, "lowest_mixture_of_other_formulas": [{"formula": "RaAmF6", "space_group": "P-1", "share_of_atoms": 0.727, "formation_energy_eV_per_atom": -3.801, "structure_is_by_analogy": true}, {"formula": "RaF2", "space_group": "Fm-3m", "share_of_atoms": 0.273, "formation_energy_eV_per_atom": -4.072}], "energy_above_that_mixture_meV_per_atom": -9}, "notes_on_the_results": {"notes": ["The lowest orders that were compared lie within 1 meV per magnetic atom of each other, so in this method the crystal would order only below about 10 K, if at all, unless other pairs of spins couple more strongly.", "Through its 11 F, Ra shares faces with 4 Ra, edges with 3 Ra and 4 Am, and corners with 2 Ra and 1 Am. Through its 8 F, Am shares edges with 8 Ra and 2 Am, and corners with 2 Ra.", "The relaxed crystal is itself among the listed phases, one built by analogy with a form of Ba₂CeF₈.", "The magnetic order is undecided, since the lowest states are too close to rank with confidence.", "The band gap is indirect, from Γ to the zone-boundary point k = (0.5, 0.5, −0.5). Both edges of the gap belong to the majority spin. The least direct gap within one spin lies at the zone-boundary point k = (1, 0, 0). r²SCAN puts the filled 5f levels of americium too high and the empty ones too low, so the real gap may be much wider than r²SCAN's, as it was by 1.5 to 2 eV in our tests of three dioxides. Here k is in the reciprocal axes of the conventional cell."]}, "run_times": {"relaxation_and_ground_state": ["r²SCAN single point, 8 runs (spin-polarised): from 23 s (11 atoms, 36 k-points, light settings) to 66 s (22 atoms, 18 k-points, light settings) on 4 vCPUs (Intel Xeon), summing to 5.4 min.", "r²SCAN single point, 5 runs (spin-polarised): from 19 s (22 atoms, 24 k-points, light settings) to 67 s (22 atoms, 120 k-points) on 16 vCPUs, summing to 3.4 min.", "r²SCAN relaxation (11 atoms, 48 k-points, spin-polarised, 9 steps): 74 s on 16 vCPUs (Intel Xeon).", "r²SCAN single point with band energies, 2 runs (11 atoms, 240 k-points, spin-polarised): 25 s (bands at 33 k-points) and 39 s (bands at 116 k-points) on 16 vCPUs (AMD EPYC).", "r²SCAN single point with band energies (11 atoms, 36 k-points, bands at 17 k-points, spin-polarised): 58 s on 4 vCPUs (Intel Xeon).", "r²SCAN+SOC single point with band energies, 2 runs (11 atoms, 36 k-points): 67 s (bands at 17 k-points) and 4.0 min (with a search for the band edges over many further k-points) on 16 vCPUs (Intel Xeon).", "Together these used 3.3 vCPU-hours."]}}